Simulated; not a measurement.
{"formula": "Sc5NCl8", "space_group": "C2/m", "property": "lattice thermal conductivity", "of": {"temperature_K": 300}, "method": {"name": "harmonic phonons by finite displacements in r²SCAN", "program": "Our DFT code for the forces and phonopy 4.13 for the interpolation, with our own scripts for the force constants and sums", "known_error": "In our tests of r²SCAN, 11 of 136 crystals with a measured structure had an imaginary mode, and in 7 crystals whose lowest mode was at 20i to 73i cm⁻¹, VASP's lay within 9 cm⁻¹ of it."}, "notes": ["The electrons are smeared by 0.15 eV, which weakens any anomaly that comes from the Fermi surface.", "The k-points can move a metal's low modes far: in our tests a denser mesh raised one by half in one metal, and made a large imaginary one real in another.", "The spectrum is that of this magnetic state, and weak moments that the real metal lacks could hide an instability.", "Wavevectors q are in the reciprocal axes of the conventional cell.", "The remaining notes are on the crystal's structure and ground state.", "Without a U, r²SCAN can turn an insulating oxide or halide with moments into a metal.", "r²SCAN can give a metal moments that are too large, or that the real one lacks, and can choose the wrong order."], "caution": "Some of these results are doubtful; see the notes after them.", "values": {"conductivity_W_per_m_K": null}, "structure": {"cell": {"a": 17.919, "b": 3.509, "c": 12.024, "beta": 130.04}, "sites": [["Sc", "2a", 0, 0, 0], ["Sc", "4i", 0.1572, 0, 0.6682], ["Sc", "4i", 0.4897, 0, 0.6114], ["N", "2c", 0, 0, 0.5], ["Cl", "4i", 0.0258, 0, 0.2354], ["Cl", "4i", 0.303, 0, 0.4394], ["Cl", "4i", 0.3287, 0, 0.1662], ["Cl", "4i", 0.3679, 0, 0.8929]], "relaxed_in": "r²SCAN", "starting_structure": "a calculated one from the Materials Project"}, "ground_state": {"method": "r²SCAN", "program": "our DFT code", "energy_above_hull_meV_per_atom": 1, "magnetic_order": "ferromagnetic"}, "notes_on_the_results": {"notes": ["No conductivity was calculated, since the Boltzmann equation needs every phonon to be real.", "The imaginary modes weren't calculated again with more k-points, although too few can make one where the bands are steep.", "There are imaginary modes at 2 of the 6 wavevectors that were calculated. The lowest calculated mode is 226i cm⁻¹ at q = (1/2, 1/2, 0). It has 79% of its kinetic energy on Sc and 21% on Cl. Sc moves furthest. So in r²SCAN the crystal would distort at 0 K, but that functional can invent such a mode in a magnetic metal. In our test it gave a stable ferromagnet (hcp Co) a mode of about 250i cm⁻¹ in two codes, where PBEsol has a real one at 266 cm⁻¹."]}, "run_times": {"this_property": ["Our DFT code, r²SCAN single point, 124 runs (spin-polarised): from 24 s (14 atoms, 192 k-points) to 2.5 min (28 atoms, 96 k-points) on 16 vCPUs, summing to 3.3 h.", "phonopy, phonon spectrum and thermal properties from given force constants (14 atoms): 2 s on 4 vCPUs (Intel Xeon).", "phonopy, phonon density of states from given force constants (14 atoms): 2 s on 4 vCPUs (Intel Xeon).", "Together these used 53 vCPU-hours."]}}